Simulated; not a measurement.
{"formula": "Cu2AgAu2Ga2", "space_group": "C2/m", "property": "orbital make-up of the electronic states", "method": {"name": "r²SCAN, with Löwdin's projections of the states", "program": "our DFT code", "known_error": "In our tests on 61 crystals, our DFT code and VASP agreed within 0.05 eV on a centre and 1 point on a share nine times in ten, but another choice of orbitals often changes a share by 10 to 60% of itself, and typically moves a centre by 0.1 eV, or by 0.3 for an early metal's d and 0.7 for a metal's p."}, "notes": ["Our DFT code projects the states on free atoms' orbitals, made orthogonal by Löwdin's method, and our own script averages over energy, so counts and shares are approximate.", "A shell's centre is the mean energy of the middle 80% of its filled states, over all its element's atoms, and its marks are the means around their 10% and 90% points. Its count includes its share of the bonds, so a formally empty shell has one too.", "Energies are from the Fermi level, and states are counted down to −12 eV, or −17 for Ga 4s and Ga 4p. A shell may have gaps between its marks, so its centre is a mean and needn't be a level. Weight in a distant band can pull a mark far out, and the centre too.", "Densities of states are of both spins, and are converged to about 5%, except beside narrow peaks and in dips. Those at the Fermi level are averaged over about 0.1 eV, so beside a steep edge they take in its tail.", "The rest of the states lies in shells that aren't named, such as most elements' outer s, or in no orbital, as between the atoms. Most metals' empty p shells aren't projected on, so their neighbours' counts and shares take in part of that weight.", "These states are calculated without spin–orbit coupling, which would split Au 5d."], "values": {"filled_shells": {"Cu 3d": {"electrons_per_atom": 9.7, "centre_eV": -3.31, "lower_mark_eV": -4.9, "upper_mark_eV": -2.4}, "Ag 4d": {"electrons_per_atom": 9.8, "centre_eV": -5.12, "lower_mark_eV": -6.5, "upper_mark_eV": -3.5}, "Au 5d": {"electrons_per_atom": 9.7, "centre_eV": -5.05, "lower_mark_eV": -6.5, "upper_mark_eV": -3.1}, "Ga 4s": {"electrons_per_atom": 1.3, "centre_eV": -6.92, "lower_mark_eV": -10.1, "upper_mark_eV": -1.1}, "Ga 4p": {"electrons_per_atom": 2.6, "centre_eV": -4.26, "lower_mark_eV": -8.0, "upper_mark_eV": -0.8}}, "states_at_the_fermi_level_per_eV_per_atom": 0.25, "mean_states_per_eV_per_atom_in_ranges_from_the_fermi_level": {"−1.5 to 0 eV": 0.3, "−0.3 to 0 eV": 0.26, "0 to 0.3 eV": 0.26, "0 to 1.5 eV": 0.26}, "shares_at_the_fermi_level_percent": {"Ga 4p": 36, "Ga 4s": 14, "Cu 3d": 10, "Au 5d": 9, "Ag 4d": 3, "the rest": 29}, "states_at_the_fermi_level_per_eV_per_atom_of_its_element": {"Cu 3d": 0.09, "Ag 4d": 0.048, "Au 5d": 0.076, "Ga 4s": 0.13, "Ga 4p": 0.31}}, "structure": {"cell": {"a": 8.948, "b": 3.382, "c": 7.051, "beta": 94.17}, "sites": [["Cu", "4i", 0.1407, 0, 0.4509], ["Ag", "2a", 0, 0, 0], ["Au", "4i", 0.2734, 0, 0.8186], ["Ga", "4i", 0.4432, 0, 0.3066]], "relaxed_in": "r²SCAN", "starting_structure": "a calculated one from the Alexandria database"}, "ground_state": {"method": "r²SCAN", "program": "our DFT code", "energy_above_hull_meV_per_atom": 73, "magnetic_order": "none"}, "notes_on_the_results": {"notes": ["Within 1.5 eV of the Fermi level the density of states, per eV and atom and averaged over about 0.1 eV, is highest (0.38) at −1.45 eV. Within 1.5 eV of the Fermi level it is lowest (0.24) at +0.60 eV."]}, "run_times": {"this_property": ["Our DFT code, r²SCAN single point with density of states (7 atoms, 605 k-points, 4,410-point k-mesh for the density of states): 28 s on 16 vCPUs (AMD EPYC)."]}}